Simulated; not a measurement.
{"formula": "Ti4NiBi2", "space_group": "I4/mcm", "property": "phonon-limited electrical resistivity", "method": {"name": "An attempt at harmonic phonons and their coupling to each spin's electrons by linear response in PBEsol, without spin–orbit coupling", "program": "dft", "known_error": "It leaves out magnons and disorder of the spins, and in our tests it gave 0.24 to 0.79 times the measured resistivities of seven magnets that are ordered at 300 K, and Fe's current a polarisation of 21%, against 77% measured in a film (arXiv:2412.20531)."}, "notes": ["It's in PBEsol since we don't run r²SCAN's linear response on magnets."], "caution": "The crystal's structure or ground state is in some doubt; see the notes after the results.", "structure": {"cell": {"a": 10.661, "c": 4.785}, "sites": [["Ti", "16k", 0.0829, 0.1955, 0], ["Ni", "4a", 0, 0, 0.25], ["Bi", "8h", 0.1408, 0.6408, 0]], "relaxed_in": "r²SCAN", "starting_structure": "a calculated one from the Materials Project"}, "values": {"resistivity_300K_microohm_cm": null}, "ground_state": {"method": "r²SCAN", "program": "dft", "energy_above_hull_meV_per_atom": 0, "magnetic_order": "antiferromagnetic"}, "notes_on_the_results": {"notes": ["No value is given. PBEsol loses its moments, so the response would be of another state than the ground state's. Either state may be the real one.", "The remaining notes are on the crystal's structure and ground state.", "DFT often gives a metal weak moments that the real one lacks, so this one's may not be real.", "Against the structure on which the magnetic orders were first compared, the lowest one's relaxation strains the crystal by up to 2.9%."]}, "run_times": {"this_property": ["PBEsol single point (28 atoms, 24 k-points, spin-polarised): 33 s on 4 vCPUs (Intel Xeon).", "PBEsol single point, 2 runs (28 atoms, 192 k-points): 9 s and 1.9 min (spin-polarised) on 16 vCPUs.", "PBEsol relaxation (28 atoms, 72 k-points, 5 steps): 13 s on 16 vCPUs (AMD EPYC).", "Together these used 39 vCPU-minutes."]}}